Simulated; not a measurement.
{"formula": "ZrCl2", "space_group": "R3m", "property": "second-order optical susceptibility", "method": {"name": "r²SCAN perturbation theory to third order, for the electrons at low frequency with the ions held, on the structure from r²SCAN+rVV10", "program": "The DFT code, with our own scripts for the figures over directions", "known_error": "In our tests on CdTe, ZnGeP₂, GaAs and ZnO, whose gaps in r²SCAN are under 1.5 eV, the largest entries were 1.2, 1.2, 1.35 and 3.2 times those measured with infrared light (ZnO's by Zu et al., arXiv:2304.14532), and a smaller entry was far rougher."}, "notes": ["The response has local fields but no excitons, and keeps r²SCAN's own gap, which is about 1.2 eV on its k-mesh, though a mesh can miss the band edges.", "d is half of χ⁽²⁾, in Voigt's notation with x along a and z along c. Symmetry, and Kleinman's at low frequency, gives the entries that aren't listed, and all change sign in the inverted crystal.", "A powder's d is Kurtz and Perry's root mean square over orientations, which ignores phase matching. The largest d is a size, without its sign.", "A direction in square brackets is a lattice vector's."], "caution": "The crystal's structure or ground state is in some doubt; see the notes after the results.", "values": {"powder_d_pm_per_V": 131, "largest_d_with_pump_and_harmonic_polarised_alike_pm_per_V": 189, "light_polarised_for_that_d": "along [1 −1 0]", "d_pm_per_V": {"d22": -189, "d33": -3.38, "d31": -2.97}, "refractive_indices_for_light_polarised": {"across c": 3.379, "along c": 1.929}, "miller_ratio_pm_per_V": 0.27}, "structure": {"cell": {"a": 3.389, "c": 19.378}, "sites": [["Zr", "3a", 0, 0, 0], ["Cl", "3a", 0, 0, 0.245], ["Cl", "3a", 0, 0, 0.4217]], "relaxed_in": "r²SCAN+rVV10", "starting_structure": "a measured one from the Crystallography Open Database"}, "ground_state": {"method": "r²SCAN+rVV10", "program": "dft", "energy_above_hull_meV_per_atom": 0, "magnetic_order": "none"}, "notes_on_the_results": {"notes": ["Miller's ratio is the powder's d over the cube of the mean linear susceptibility. The run bounds its own numerical error at 0.02 pm/V in an entry of d.", "The remaining notes are on the crystal's structure and ground state.", "Learned potentials relaxed some other structures of this formula and put them higher, and DFT didn't calculate them, so one may still be lower.", "At its size, the gap in r²SCAN+rVV10 is typically 20 to 40% too narrow, by our tests, and can be under half the real one."]}, "run_times": {"this_property": ["r²SCAN DFPT Raman tensors and χ⁽²⁾ with their ground state (3 atoms, 7×7×7 k-mesh, 11×11×11 k-mesh for the density and further k-points of its own for the field's response): 36 s on 16 vCPUs (AMD EPYC)."]}}